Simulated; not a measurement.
{"formula": "Ba3Pd8Au", "space_group": "R3m", "property": "orbital make-up of the electronic states", "method": {"name": "r²SCAN, with Löwdin's projections of the states", "program": "our DFT code", "known_error": "In our tests on 61 crystals, our DFT code and VASP agreed within 0.05 eV on a centre and 1 point on a share nine times in ten, but another choice of orbitals often changes a share by 10 to 60% of itself, and typically moves a centre by 0.1 eV, or by 0.3 for an early metal's d and 0.7 for a metal's p."}, "notes": ["Our DFT code projects the states on free atoms' orbitals, made orthogonal by Löwdin's method, and our own script averages over energy, so counts and shares are approximate.", "A shell's centre is the mean energy of the middle 80% of its filled states, over all its element's atoms, and its marks are the means around their 10% and 90% points. Its count includes its share of the bonds, so a formally empty shell has one too.", "Energies are from the Fermi level, and states are counted down to −12 eV, or −17 for Ba 5p. A shell may have gaps between its marks, so its centre is a mean and needn't be a level. Weight in a distant band can pull a mark far out, and the centre too.", "Densities of states are of both spins, and are converged to about 5%, except beside narrow peaks and in dips. Those at the Fermi level are averaged over about 0.1 eV, so beside a steep edge they take in its tail.", "The rest of the states lies in shells that aren't named, such as most elements' outer s, or in no orbital, as between the atoms. Most metals' empty p shells aren't projected on, so their neighbours' counts and shares take in part of that weight.", "The empty d shell of Ba is projected on for the shares, and not for the counts.", "The d shell of Ba is wide enough to take in part of the neighbours' states, so its weight at the Fermi level can be too high.", "These states are calculated without spin–orbit coupling, which would split Au 5d and Ba 5p."], "values": {"filled_shells": {"Ba 5p": {"electrons_per_atom": 5.9, "centre_eV": -13.03, "lower_mark_eV": -13.8, "upper_mark_eV": -11.5}, "Pd 4d": {"electrons_per_atom": 9.5, "centre_eV": -2.22, "lower_mark_eV": -3.8, "upper_mark_eV": -0.9}, "Au 5d": {"electrons_per_atom": 9.8, "centre_eV": -3.59, "lower_mark_eV": -4.3, "upper_mark_eV": -1.9}}, "states_at_the_fermi_level_per_eV_per_atom": 0.62, "mean_states_per_eV_per_atom_in_ranges_from_the_fermi_level": {"−1.5 to 0 eV": 1.51, "−0.3 to 0 eV": 0.6, "0 to 0.3 eV": 0.6, "0 to 1.5 eV": 0.27}, "shares_at_the_fermi_level_percent": {"Pd 4d": 74, "Ba 5d": 10, "Au 5d": 1, "the rest": 16}, "states_at_the_fermi_level_per_eV_per_atom_of_its_element": {"Ba 5d": 0.24, "Pd 4d": 0.69, "Au 5d": 0.065}}, "structure": {"cell": {"a": 5.617, "c": 27.114}, "sites": [["Ba", "3a", 0, 0, 0], ["Ba", "3a", 0, 0, 0.1293], ["Ba", "3a", 0, 0, 0.5167], ["Pd", "3a", 0, 0, 0.3166], ["Pd", "3a", 0, 0, 0.8175], ["Pd", "9b", 0.1663, 0.8337, 0.9024], ["Pd", "9b", 0.1664, 0.8336, 0.3991], ["Au", "3a", 0, 0, 0.6441]], "relaxed_in": "r²SCAN", "starting_structure": "a calculated one from the Alexandria database"}, "ground_state": {"method": "r²SCAN", "program": "our DFT code", "energy_above_hull_meV_per_atom": 83, "magnetic_order": "none"}, "notes_on_the_results": {"notes": ["Within 1.5 eV of the Fermi level the density of states, per eV and atom and averaged over about 0.1 eV, is highest (3.28) at −1.35 eV. Within 1.5 eV of the Fermi level it is lowest (0.061) at +0.75 eV."]}, "run_times": {"this_property": ["Our DFT code, r²SCAN single point with density of states, 2 runs (12 atoms, 8×8×8 k-mesh, 14×14×14 k-mesh for the density of states): 2.1 to 3.3 min each on 16 vCPUs (Intel Xeon).", "Of these, the runs added for the analysis of the shells (methods run: r²SCAN) used 34 vCPU-minutes.", "Of these, the runs added for the analysis of the Fermi level (methods run: r²SCAN) used 52 vCPU-minutes.", "A calculation may also rest on runs that weren't added for it."]}}